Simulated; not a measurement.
{"formula": "Mg2CoIrP2", "space_group": "Ibam", "property": "electric field gradients and quadrupole couplings", "method": {"name": "r²SCAN", "program": "dft", "known_error": "These runs use the DFT code's usual PAW data, as the ground state did."}, "notes": ["The gradients are for atoms at rest. Vzz is the tensor's principal value of largest size. A coupling is the size of eQVzz/h, for the isotope's tabulated quadrupole moment Q (Stone, IAEA, INDC(NDS)-0833, 2021).", "Spin–orbit coupling is left out, which can move the gradients at and beside Ir. In our tests it moved some heavy elements' by next to nothing, and Bi's in Bi₂Se₃ by over half.", "The gradients are those of the magnetic state, whose order, uneven filling of the orbitals or slight distortion can give a site a gradient or an asymmetry that the structure's symmetry forbids. Where it makes a site's atoms differ, the largest is given. An NQR line leaves out the hyperfine field of that order, which would split it.", "The remaining notes are on the crystal's structure and ground state.", "r²SCAN puts the magnetic metals Cr, Fe and Co too low in energy beside many of their compounds, so one that has been made can seem unstable, most of all where that element is among its competing phases.", "r²SCAN can give a metal moments that are too large, or that the real one lacks, and can choose the wrong order."], "caution": "Some of these results are doubtful; see the notes after them.", "values": {"sites": {"Mg": {"Vzz_1e21_V_per_m2": -1.79, "asymmetry": 0.12, "isotope": "25Mg", "quadrupole_coupling_size_MHz": 8.62, "highest_NQR_line_MHz": 2.58}, "Co": {"Vzz_1e21_V_per_m2": -1.79, "asymmetry": 0.12, "isotope": "59Co", "quadrupole_coupling_size_MHz": 18.2, "highest_NQR_line_MHz": 3.89}, "Ir": {"Vzz_1e21_V_per_m2": -1.66, "asymmetry": 0.93, "Vzz_axis": "along c", "isotope": "191Ir", "quadrupole_coupling_size_MHz": 32.7, "highest_NQR_line_MHz": 18.6}, "P": {"Vzz_1e21_V_per_m2": -5.0, "asymmetry": 0.04}}}, "structure": {"cell": {"a": 5.561, "b": 11.681, "c": 5.509}, "sites": [["Mg", "8j", 0.2524, 0.3348, 0], ["Co", "4a", 0, 0, 0.25], ["Ir", "4b", 0.5, 0, 0.25], ["P", "8j", 0.2256, 0.1124, 0]], "relaxed_in": "r²SCAN", "starting_structure": "a calculated one from the Alexandria database"}, "ground_state": {"method": "r²SCAN", "program": "dft", "energy_above_hull_meV_per_atom": 114, "magnetic_order": "antiferromagnetic", "kind_of_order_is_decided_in_this_method": false}, "notes_on_the_results": {"notes": ["At Ir, a coarser mesh of k-points changes the gradient by 6%.", "By Löwdin's projections in the DFT code, Ir's d orbitals hold 8.30 electrons, and dxy + dx²−y² − (dxz + dyz)/2 − dz² is +0.15, with z along the axis of Vzz. These counts move charge from anions to cations, so they compare only between sites with like neighbours, and to about 0.03 electron. A positive imbalance makes Vzz more positive, but uneven p orbitals, which aren't counted, often outweigh it.", "The gradient at Ir is less sure than the known error says.", "At Mg, Co and P, a coarser mesh of k-points may change the gradient by up to a quarter, or by 0.04 × 10²¹ V/m² where it is small.", "Where the asymmetry is near 1, Vzz's sign and axis say little.", "The remaining notes are on the crystal's structure and ground state.", "The magnetic order is undecided, since the lowest states are too close to rank with confidence."]}, "run_times": {"this_property": ["r²SCAN single point with electric field gradients (24 atoms, 512 k-points, spin-polarised): 3.0 min on 16 vCPUs (Intel Xeon).", "r²SCAN single point with electric field gradients on a coarser k-mesh as a check (24 atoms, 252 k-points, spin-polarised): 59 s on 16 vCPUs (Intel Xeon).", "r²SCAN single point (24 atoms, 294 k-points, spin-polarised): 1.9 min on 16 vCPUs (Intel Xeon).", "Together these used 95 vCPU-minutes."]}}